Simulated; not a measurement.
{"material": "amorphous Si₀.₆Ca₀.₄O₁.₆ on GaN", "family": "amorphous insulators on GaN and silicon carbide", "design": {"channel": "GaN", "host": "Si", "guest": "Ca", "share": 0.4, "nitrogen": 0}, "what": "one periodic stack of amorphous Si₀.₆Ca₀.₄O₁.₆ and GaN(0001), with two interfaces", "formula": "Ca18Ga120H18N120O81Si27", "method": "Quenched from the melt with the learned potential PET-MAD, and partly relaxed in r²SCAN with the channel's inner planes held. The barriers use this stack's line-up, HSE06 edges for the channel, and dielectric-dependent PBE0 edges for the vibrating glass. The channel is two mirrored halves, whose backs are capped with hydrogen and face each other across a gap.", "check_against_measurements": {"summary": "Barriers for holes were compared with 18 photoemission values from three groups, mostly of simple oxides on GaN. A change of insulator within one group's values was 0.63 eV off, against 1.03 eV for predicting no change, but among the metal oxides alone it was hardly better than predicting no change. Barriers for electrons failed the same check (1.6 eV off, no better than no change), and oxynitrides, the interface's own dipole and the other properties are unchecked.", "properties": {"barrier for holes": {"bar": "missed, with an error in a change of 0.63 eV, where 0.5 was allowed and predicting no change gives 1.03", "least_change_taken_as_resolved": "0.65 eV"}}, "failed": {"barrier for electrons": "an error in a change of 1.63 eV, against a bar of 0.50 and 1.60 for predicting no change"}}, "known_limit": "Against 12 measured cases on GaN and SiC, ten of this method's conduction edges were within about 0.8 eV, as often high as low. MgO's was about 3 eV too low, and that of an oxide of Al and Ti 1.5 eV too high. So a change in the barrier for electrons between insulators was no better than predicting none.", "caveats": ["By our own rule, a cell is partly crystallised if its cations' strongest Bragg peak is over half a perfect crystal's. Glassy ones have 0.15 to 0.4 of it, and some lie between.", "The hybrid's gaps of these glasses can miss those of real films by about 2 eV either way. Silica's is 9.9 eV against a measured 8.9 (Afanas'ev and Stesmans, 2000), and MgO's barriers on GaN are 2.3 eV for holes and 0.1 for electrons, against a measured 1.2 and 2.8 (Supardan and colleagues, 2019)."], "against_photoemission": "This very pair wasn't compared. In the check's SiO₂ on GaN, the barrier for holes is within 0.1 eV of the median of 2 series of measurements (whose values span 1.2 eV). This design may miss by another amount.", "quench_ps": 13.8, "partly_crystallised": false, "strongest_bragg_peak_of_the_cations": 0.146, "barriers_ev": {"electrons": 3.969, "holes": 0.762}, "r2scan_gap_at_one_k_point_ev": 1.421, "largest_force_left_ev_angstrom": 0.191, "structure_from_learned_potential": {"lattice_angstrom": [[9.567, 5.524, 0.0], [-9.567, 5.524, 0.0], [0.0, 0.0, 48.452]], "sites_fractional": [["Ga", 0.9999, 0.5041, 0.5763], ["Ga", 0.1695, 0.8325, 0.5763], ["Ga", 0.0028, 0.9998, 0.5785], ["Ga", 0.1595, 0.3313, 0.5816], ["Ga", 0.3291, 0.6632, 0.5786], ["Ga", 0.3374, 0.1723, 0.5826], ["Ga", 0.5004, 0.4965, 0.5815], ["Ga", 0.6599, 0.8347, 0.581], ["Ga", 0.5059, 0.006, 0.5769], ["Ga", 0.6755, 0.3331, 0.5793], ["Ga", 0.8356, 0.6691, 0.5787], ["Ga", 0.8314, 0.1622, 0.5782], ["N", 0.1684, 0.6679, 0.5638], ["N", 0.3349, 0.0053, 0.5672], ["N", 0.1701, 0.1704, 0.5672], ["N", 0.3325, 0.4956, 0.5679], ["N", 0.4953, 0.831, 0.5655], ["N", 0.5049, 0.3334, 0.5675], ["N", 0.6639, 0.6671, 0.5684], ["N", 0.8311, 0.9914, 0.5657], ["N", 0.6719, 0.1694, 0.5637], ["N", 0.8316, 0.5042, 0.5645], ["N", 0.0023, 0.8326, 0.5647], ["N", 0.9985, 0.334, 0.5656], ["Ga", 0.1671, 0.6667, 0.5244], ["Ga", 0.3339, 0.0019, 0.5258], ["Ga", 0.1679, 0.1678, 0.5264], ["Ga", 0.3331, 0.4986, 0.5266], ["Ga", 0.4997, 0.8327, 0.5255], ["Ga", 0.5008, 0.3333, 0.5266], ["Ga", 0.6659, 0.6668, 0.5266], ["Ga", 0.8326, 0.9982, 0.5256], ["Ga", 0.6682, 0.1679, 0.5246], ["Ga", 0.8325, 0.5004, 0.525], ["Ga", 0.9997, 0.8329, 0.5249], ["Ga", 0.0001, 0.3329, 0.5256], ["N", 0.0, 0.5, 0.5123], ["N", 0.1667, 0.8333, 0.5123], ["N", 0.0, 0.0, 0.5123], ["N", 0.1667, 0.3333, 0.5123], ["N", 0.3333, 0.6667, 0.5123], ["N", 0.3333, 0.1667, 0.5123], ["N", 0.5, 0.5, 0.5123], ["N", 0.6667, 0.8333, 0.5123], ["N", 0.5, 0.0, 0.5123], ["N", 0.6667, 0.3333, 0.5123], ["N", 0.8333, 0.6667, 0.5123], ["N", 0.8333, 0.1667, 0.5123], ["Ga", 0.0, 0.5, 0.4719], ["Ga", 0.1667, 0.8333, 0.4719], ["Ga", 0.0, 0.0, 0.4719], ["Ga", 0.1667, 0.3333, 0.4719], ["Ga", 0.3333, 0.6667, 0.4719], ["Ga", 0.3333, 0.1667, 0.4719], ["Ga", 0.5, 0.5, 0.4719], ["Ga", 0.6667, 0.8333, 0.4719], ["Ga", 0.5, 0.0, 0.4719], ["Ga", 0.6667, 0.3333, 0.4719], ["Ga", 0.8333, 0.6667, 0.4719], ["Ga", 0.8333, 0.1667, 0.4719], ["N", 0.1667, 0.6667, 0.4587], ["N", 0.3333, 1.0, 0.4587], ["N", 0.1667, 0.1667, 0.4587], ["N", 0.3333, 0.5, 0.4587], ["N", 0.5, 0.8333, 0.4587], ["N", 0.5, 0.3333, 0.4587], ["N", 0.6667, 0.6667, 0.4587], ["N", 0.8333, 1.0, 0.4587], ["N", 0.6667, 0.1667, 0.4587], ["N", 0.8333, 0.5, 0.4587], ["N", 0.0, 0.8333, 0.4587], ["N", 1.0, 0.3333, 0.4587], ["Ga", 0.1667, 0.6667, 0.4183], ["Ga", 0.3333, 1.0, 0.4183], ["Ga", 0.1667, 0.1667, 0.4183], ["Ga", 0.3333, 0.5, 0.4183], ["Ga", 0.5, 0.8333, 0.4183], ["Ga", 0.5, 0.3333, 0.4183], ["Ga", 0.6667, 0.6667, 0.4183], ["Ga", 0.8333, 1.0, 0.4183], ["Ga", 0.6667, 0.1667, 0.4183], ["Ga", 0.8333, 0.5, 0.4183], ["Ga", 0.0, 0.8333, 0.4183], ["Ga", 1.0, 0.3333, 0.4183], ["N", 0.0, 0.5, 0.4051], ["N", 0.1667, 0.8333, 0.4051], ["N", 0.0, 0.0, 0.4051], ["N", 0.1667, 0.3333, 0.4051], ["N", 0.3333, 0.6667, 0.4051], ["N", 0.3333, 0.1667, 0.4051], ["N", 0.5, 0.5, 0.4051], ["N", 0.6667, 0.8333, 0.4051], ["N", 0.5, 0.0, 0.4051], ["N", 0.6667, 0.3333, 0.4051], ["N", 0.8333, 0.6667, 0.4051], ["N", 0.8333, 0.1667, 0.4051], ["Ga", 0.0, 0.5, 0.3647], ["Ga", 0.1667, 0.8333, 0.3647], ["Ga", 0.0, 0.0, 0.3647], ["Ga", 0.1667, 0.3333, 0.3647], ["Ga", 0.3333, 0.6667, 0.3647], ["Ga", 0.3333, 0.1667, 0.3647], ["Ga", 0.5, 0.5, 0.3647], ["Ga", 0.6667, 0.8333, 0.3647], ["Ga", 0.5, 0.0, 0.3647], ["Ga", 0.6667, 0.3333, 0.3647], ["Ga", 0.8333, 0.6667, 0.3647], ["Ga", 0.8333, 0.1667, 0.3647], ["N", 0.1667, 0.6667, 0.3515], ["N", 0.3333, 1.0, 0.3515], ["N", 0.1667, 0.1667, 0.3515], ["N", 0.3333, 0.5, 0.3515], ["N", 0.5, 0.8333, 0.3515], ["N", 0.5, 0.3333, 0.3515], ["N", 0.6667, 0.6667, 0.3515], ["N", 0.8333, 1.0, 0.3515], ["N", 0.6667, 0.1667, 0.3515], ["N", 0.8333, 0.5, 0.3515], ["N", 0.0, 0.8333, 0.3515], ["N", 1.0, 0.3333, 0.3515], ["H", 0.3333, 1.0, 0.3304], ["H", 0.1667, 0.1667, 0.3304], ["H", 0.3333, 0.5, 0.3304], ["H", 0.5, 0.8333, 0.3304], ["H", 0.6667, 0.6667, 0.3304], ["H", 0.6667, 0.1667, 0.3304], ["H", 0.8333, 0.5, 0.3304], ["H", 0.0, 0.8333, 0.3304], ["H", 1.0, 0.3333, 0.3304], ["Ga", 0.9915, 0.493, 0.0007], ["Ga", 0.1661, 0.8324, 0.0065], ["Ga", 0.0029, 0.0018, 0.9991], ["Ga", 0.1719, 0.3333, 0.0007], ["Ga", 0.323, 0.654, 0.9978], ["Ga", 0.3347, 0.1678, 0.0014], ["Ga", 0.4994, 0.4977, 0.9989], ["Ga", 0.6633, 0.8302, 0.0064], ["Ga", 0.4968, 0.0016, 0.9979], ["Ga", 0.671, 0.3341, 0.0003], ["Ga", 0.83, 0.6618, 0.0005], ["Ga", 0.8361, 0.1674, 0.9997], ["N", 0.1615, 0.6629, 0.0128], ["N", 0.3329, 0.9995, 0.0142], ["N", 0.1657, 0.1616, 0.0147], ["N", 0.3372, 0.5003, 0.0137], ["N", 0.4929, 0.8292, 0.0105], ["N", 0.4993, 0.3331, 0.0136], ["N", 0.6655, 0.6657, 0.0142], ["N", 0.8333, 0.9972, 0.0125], ["N", 0.6656, 0.1615, 0.0128], ["N", 0.8295, 0.5003, 0.0153], ["N", 0.9978, 0.8323, 0.0124], ["N", 0.0044, 0.332, 0.0137], ["Ga", 0.1658, 0.6642, 0.054], ["Ga", 0.3349, 0.0019, 0.0546], ["Ga", 0.1669, 0.1664, 0.054], ["Ga", 0.3343, 0.4997, 0.0534], ["Ga", 0.497, 0.8327, 0.0533], ["Ga", 0.5001, 0.334, 0.0535], ["Ga", 0.666, 0.6644, 0.0544], ["Ga", 0.8352, 0.0016, 0.0539], ["Ga", 0.6667, 0.1663, 0.0531], ["Ga", 0.8325, 0.4996, 0.0544], ["Ga", 0.9982, 0.8334, 0.054], ["Ga", 0.0012, 0.3331, 0.0536], ["N", 0.0, 0.5, 0.0668], ["N", 0.1667, 0.8333, 0.0668], ["N", 0.0, 0.0, 0.0668], ["N", 0.1667, 0.3333, 0.0668], ["N", 0.3333, 0.6667, 0.0668], ["N", 0.3333, 0.1667, 0.0668], ["N", 0.5, 0.5, 0.0668], ["N", 0.6667, 0.8333, 0.0668], ["N", 0.5, 0.0, 0.0668], ["N", 0.6667, 0.3333, 0.0668], ["N", 0.8333, 0.6667, 0.0668], ["N", 0.8333, 0.1667, 0.0668], ["Ga", 0.0, 0.5, 0.1072], ["Ga", 0.1667, 0.8333, 0.1072], ["Ga", 0.0, 0.0, 0.1072], ["Ga", 0.1667, 0.3333, 0.1072], ["Ga", 0.3333, 0.6667, 0.1072], ["Ga", 0.3333, 0.1667, 0.1072], ["Ga", 0.5, 0.5, 0.1072], ["Ga", 0.6667, 0.8333, 0.1072], ["Ga", 0.5, 0.0, 0.1072], ["Ga", 0.6667, 0.3333, 0.1072], ["Ga", 0.8333, 0.6667, 0.1072], ["Ga", 0.8333, 0.1667, 0.1072], ["N", 0.1667, 0.6667, 0.1204], ["N", 0.3333, 1.0, 0.1204], ["N", 0.1667, 0.1667, 0.1204], ["N", 0.3333, 0.5, 0.1204], ["N", 0.5, 0.8333, 0.1204], ["N", 0.5, 0.3333, 0.1204], ["N", 0.6667, 0.6667, 0.1204], ["N", 0.8333, 1.0, 0.1204], ["N", 0.6667, 0.1667, 0.1204], ["N", 0.8333, 0.5, 0.1204], ["N", 0.0, 0.8333, 0.1204], ["N", 1.0, 0.3333, 0.1204], ["Ga", 0.1667, 0.6667, 0.1608], ["Ga", 0.3333, 1.0, 0.1608], ["Ga", 0.1667, 0.1667, 0.1608], ["Ga", 0.3333, 0.5, 0.1608], ["Ga", 0.5, 0.8333, 0.1608], ["Ga", 0.5, 0.3333, 0.1608], ["Ga", 0.6667, 0.6667, 0.1608], ["Ga", 0.8333, 1.0, 0.1608], ["Ga", 0.6667, 0.1667, 0.1608], ["Ga", 0.8333, 0.5, 0.1608], ["Ga", 0.0, 0.8333, 0.1608], ["Ga", 1.0, 0.3333, 0.1608], ["N", 0.0, 0.5, 0.174], ["N", 0.1667, 0.8333, 0.174], ["N", 0.0, 0.0, 0.174], ["N", 0.1667, 0.3333, 0.174], ["N", 0.3333, 0.6667, 0.174], ["N", 0.3333, 0.1667, 0.174], ["N", 0.5, 0.5, 0.174], ["N", 0.6667, 0.8333, 0.174], ["N", 0.5, 0.0, 0.174], ["N", 0.6667, 0.3333, 0.174], ["N", 0.8333, 0.6667, 0.174], ["N", 0.8333, 0.1667, 0.174], ["Ga", 0.0, 0.5, 0.2144], ["Ga", 0.1667, 0.8333, 0.2144], ["Ga", 0.0, 0.0, 0.2144], ["Ga", 0.1667, 0.3333, 0.2144], ["Ga", 0.3333, 0.6667, 0.2144], ["Ga", 0.3333, 0.1667, 0.2144], ["Ga", 0.5, 0.5, 0.2144], ["Ga", 0.6667, 0.8333, 0.2144], ["Ga", 0.5, 0.0, 0.2144], ["Ga", 0.6667, 0.3333, 0.2144], ["Ga", 0.8333, 0.6667, 0.2144], ["Ga", 0.8333, 0.1667, 0.2144], ["N", 0.1667, 0.6667, 0.2276], ["N", 0.3333, 1.0, 0.2276], ["N", 0.1667, 0.1667, 0.2276], ["N", 0.3333, 0.5, 0.2276], ["N", 0.5, 0.8333, 0.2276], ["N", 0.5, 0.3333, 0.2276], ["N", 0.6667, 0.6667, 0.2276], ["N", 0.8333, 1.0, 0.2276], ["N", 0.6667, 0.1667, 0.2276], ["N", 0.8333, 0.5, 0.2276], ["N", 0.0, 0.8333, 0.2276], ["N", 1.0, 0.3333, 0.2276], ["H", 0.3333, 1.0, 0.2487], ["H", 0.1667, 0.1667, 0.2487], ["H", 0.3333, 0.5, 0.2487], ["H", 0.5, 0.8333, 0.2487], ["H", 0.6667, 0.6667, 0.2487], ["H", 0.6667, 0.1667, 0.2487], ["H", 0.8333, 0.5, 0.2487], ["H", 0.0, 0.8333, 0.2487], ["H", 1.0, 0.3333, 0.2487], ["O", 0.1936, 0.4507, 0.7022], ["O", 0.9921, 0.1398, 0.661], ["O", 0.7048, 0.3747, 0.7816], ["O", 0.6614, 0.1156, 0.7956], ["O", 0.433, 0.9752, 0.9622], ["Ca", 0.3303, 0.9792, 0.7393], ["O", 0.4047, 0.3476, 0.7845], ["O", 0.6548, 0.9977, 0.6602], ["O", 0.2165, 0.8047, 0.7722], ["O", 0.4863, 0.1642, 0.9216], ["O", 0.6027, 0.2851, 0.966], ["Ca", 0.696, 0.5368, 0.7456], ["O", 0.2802, 0.6415, 0.6154], ["O", 0.9074, 0.1221, 0.7943], ["Ca", 0.4817, 0.606, 0.8992], ["O", 0.746, 0.0537, 0.8406], ["Si", 0.0179, 0.8307, 0.6277], ["Ca", 0.5255, 0.3091, 0.8221], ["Si", 0.6298, 0.2983, 0.9335], ["O", 0.1916, 0.1813, 0.918], ["Ca", 0.0021, 0.6777, 0.6872], ["O", 0.8402, 0.4977, 0.6577], ["O", 0.652, 0.2463, 0.8571], ["O", 0.5361, 0.5254, 0.9621], ["O", 0.8703, 0.3179, 0.8218], ["O", 0.4705, 0.1503, 0.7722], ["O", 0.324, 0.3294, 0.6625], ["O", 0.9936, 0.5343, 0.6129], ["Ca", 0.5332, 0.8764, 0.827], ["Si", 0.5559, 0.9272, 0.6335], ["O", 0.1877, 0.7675, 0.8804], ["O", 0.863, 0.7117, 0.6171], ["Si", 0.6414, 0.2144, 0.7731], ["Si", 0.2609, 0.3003, 0.8406], ["O", 0.9437, 0.3539, 0.7259], ["O", 0.1248, 0.6619, 0.933], ["Si", 0.0893, 0.1438, 0.8899], ["O", 0.2513, 0.1268, 0.7497], ["O", 0.1537, 0.6504, 0.661], ["Ca", 0.3102, 0.5199, 0.7872], ["O", 0.0318, 0.0247, 0.9611], ["O", 0.9695, 0.7438, 0.9082], ["O", 0.5402, 0.8584, 0.7082], ["Si", 0.179, 0.5493, 0.9344], ["Si", 0.679, 0.5876, 0.944], ["O", 0.8169, 0.6568, 0.9634], ["O", 0.6422, 0.6486, 0.8626], ["O", 0.1905, 0.3475, 0.8176], ["O", 0.3025, 0.1254, 0.9618], ["Si", 0.4033, 0.2508, 0.7598], ["Si", 0.1145, 0.4289, 0.7308], ["Si", 0.7102, 0.4207, 0.6798], ["Ca", 0.7949, 0.1727, 0.8819], ["Ca", 0.1774, 0.5694, 0.8627], ["O", 0.421, 0.6683, 0.8585], ["Si", 0.4422, 0.3456, 0.6407], ["O", 0.2835, 0.1703, 0.8342], ["O", 0.274, 0.5647, 0.9088], ["O", 0.5678, 0.3657, 0.6619], ["Ca", 0.1583, 0.1012, 0.6548], ["O", 0.3459, 0.8958, 0.8216], ["O", 0.1479, 0.793, 0.7215], ["Ca", 0.1187, 0.1812, 0.7822], ["O", 0.7183, 0.292, 0.6941], ["O", 0.6881, 0.7033, 0.9228], ["O", 0.2148, 0.3043, 0.9661], ["Ca", 0.2278, 0.483, 0.6572], ["O", 0.6839, 0.1867, 0.7429], ["O", 0.7265, 0.3349, 0.6153], ["O", 0.6632, 0.4548, 0.9236], ["Ca", 0.3783, 0.4145, 0.7082], ["Si", 0.1267, 0.7718, 0.9101], ["Si", 0.7894, 0.2383, 0.7168], ["O", 0.0324, 0.8529, 0.6601], ["O", 0.0676, 0.9979, 0.8792], ["Si", 0.5113, 0.6085, 0.8422], ["O", 0.4977, 0.3369, 0.7337], ["Si", 0.1764, 0.1633, 0.9504], ["O", 0.4795, 0.6173, 0.678], ["O", 0.1511, 0.577, 0.7464], ["O", 0.8921, 0.4226, 0.9691], ["Si", 0.808, 0.1494, 0.8131], ["O", 0.1714, 0.3591, 0.7526], ["O", 0.7232, 0.8312, 0.6894], ["O", 0.1254, 0.3105, 0.6194], ["O", 0.2344, 0.9283, 0.925], ["O", 0.8523, 0.1675, 0.9624], ["O", 0.7625, 0.277, 0.925], ["Si", 0.6858, 0.9598, 0.6903], ["O", 0.9191, 0.4221, 0.8714], ["Si", 0.9701, 0.2163, 0.6356], ["O", 0.3663, 0.2052, 0.6212], ["Si", 0.5608, 0.7183, 0.7038], ["O", 0.1577, 0.8114, 0.6171], ["Ca", 0.8045, 0.6013, 0.8779], ["O", 0.0431, 0.3889, 0.9326], ["O", 0.0554, 0.9805, 0.6141], ["Si", 0.3681, 0.0425, 0.9414], ["Si", 0.8022, 0.3697, 0.8471], ["O", 0.1852, 0.618, 0.8106], ["O", 0.2507, 0.5741, 0.965], ["O", 0.933, 0.3333, 0.6476], ["O", 0.3959, 0.8557, 0.6455], ["Ca", 0.9071, 0.8976, 0.9188], ["Ca", 0.6673, 0.6857, 0.6476], ["O", 0.6089, 0.8226, 0.6194], ["Si", 0.1035, 0.6957, 0.7485], ["O", 0.9389, 0.1134, 0.9013], ["Ca", 0.1947, 0.9434, 0.8508], ["O", 0.7491, 0.5481, 0.7003], ["O", 0.5495, 0.6291, 0.7304], ["Si", 0.2083, 0.775, 0.8067], ["O", 0.854, 0.1215, 0.6134], ["O", 0.1746, 0.2802, 0.8699], ["O", 0.4248, 0.4326, 0.8459], ["O", 0.5228, 0.6623, 0.811], ["O", 0.7897, 0.0997, 0.7063], ["O", 0.7805, 0.4955, 0.8359], ["Ca", 0.9268, 0.5394, 0.7996], ["O", 0.0702, 0.7726, 0.8183], ["Si", 0.871, 0.4211, 0.6319], ["Si", 0.2413, 0.7366, 0.6352], ["Si", 0.8926, 0.3133, 0.9469], ["O", 0.5081, 0.4867, 0.6209], ["O", 0.5624, 0.039, 0.6122], ["O", 0.9423, 0.6281, 0.7568]]}, "structure_after_r2scan": {"lattice_angstrom": [[9.567, 5.524, 0.0], [-9.567, 5.524, 0.0], [0.0, 0.0, 48.452]], "sites_fractional": [["Ga", 0.999, 0.5026, 0.5769], ["Ga", 0.169, 0.8312, 0.5763], ["Ga", 0.0027, 0.9981, 0.5783], ["Ga", 0.1584, 0.3296, 0.5815], ["Ga", 0.3285, 0.6616, 0.5787], ["Ga", 0.3374, 0.1714, 0.5823], ["Ga", 0.5, 0.4954, 0.5814], ["Ga", 0.6593, 0.8339, 0.581], ["Ga", 0.5049, 0.0044, 0.5767], ["Ga", 0.6752, 0.332, 0.5795], ["Ga", 0.8347, 0.6678, 0.5786], ["Ga", 0.831, 0.1609, 0.5779], ["N", 0.1673, 0.6663, 0.564], ["N", 0.3341, 0.004, 0.567], ["N", 0.1697, 0.1691, 0.5671], ["N", 0.3318, 0.4942, 0.5679], ["N", 0.4947, 0.8296, 0.5654], ["N", 0.505, 0.3327, 0.5673], ["N", 0.6635, 0.6665, 0.5682], ["N", 0.8311, 0.9903, 0.5655], ["N", 0.6714, 0.1685, 0.5637], ["N", 0.8316, 0.5032, 0.5646], ["N", 0.0021, 0.8311, 0.5645], ["N", 0.9981, 0.3332, 0.5656], ["Ga", 0.1669, 0.6664, 0.5246], ["Ga", 0.3337, 0.0018, 0.5259], ["Ga", 0.1679, 0.1678, 0.5265], ["Ga", 0.3329, 0.4984, 0.5266], ["Ga", 0.4995, 0.8325, 0.5255], ["Ga", 0.501, 0.3333, 0.5266], ["Ga", 0.6659, 0.6669, 0.5267], ["Ga", 0.8326, 0.998, 0.5256], ["Ga", 0.6682, 0.168, 0.5246], ["Ga", 0.8325, 0.5003, 0.5252], ["Ga", 0.9997, 0.8328, 0.5249], ["Ga", 0.0001, 0.3331, 0.5257], ["N", 0.0, 0.5, 0.5123], ["N", 0.1667, 0.8333, 0.5123], ["N", 0.0, 0.0, 0.5123], ["N", 0.1667, 0.3333, 0.5123], ["N", 0.3333, 0.6667, 0.5123], ["N", 0.3333, 0.1667, 0.5123], ["N", 0.5, 0.5, 0.5123], ["N", 0.6667, 0.8333, 0.5123], ["N", 0.5, 0.0, 0.5123], ["N", 0.6667, 0.3333, 0.5123], ["N", 0.8333, 0.6667, 0.5123], ["N", 0.8333, 0.1667, 0.5123], ["Ga", 0.0, 0.5, 0.4719], ["Ga", 0.1667, 0.8333, 0.4719], ["Ga", 0.0, 0.0, 0.4719], ["Ga", 0.1667, 0.3333, 0.4719], ["Ga", 0.3333, 0.6667, 0.4719], ["Ga", 0.3333, 0.1667, 0.4719], ["Ga", 0.5, 0.5, 0.4719], ["Ga", 0.6667, 0.8333, 0.4719], ["Ga", 0.5, 0.0, 0.4719], ["Ga", 0.6667, 0.3333, 0.4719], ["Ga", 0.8333, 0.6667, 0.4719], ["Ga", 0.8333, 0.1667, 0.4719], ["N", 0.1667, 0.6667, 0.4587], ["N", 0.3333, 1.0, 0.4587], ["N", 0.1667, 0.1667, 0.4587], ["N", 0.3333, 0.5, 0.4587], ["N", 0.5, 0.8333, 0.4587], ["N", 0.5, 0.3333, 0.4587], ["N", 0.6667, 0.6667, 0.4587], ["N", 0.8333, 1.0, 0.4587], ["N", 0.6667, 0.1667, 0.4587], ["N", 0.8333, 0.5, 0.4587], ["N", 0.0, 0.8333, 0.4587], ["N", 1.0, 0.3333, 0.4587], ["Ga", 0.1667, 0.6667, 0.4183], ["Ga", 0.3333, 1.0, 0.4183], ["Ga", 0.1667, 0.1667, 0.4183], ["Ga", 0.3333, 0.5, 0.4183], ["Ga", 0.5, 0.8333, 0.4183], ["Ga", 0.5, 0.3333, 0.4183], ["Ga", 0.6667, 0.6667, 0.4183], ["Ga", 0.8333, 1.0, 0.4183], ["Ga", 0.6667, 0.1667, 0.4183], ["Ga", 0.8333, 0.5, 0.4183], ["Ga", 0.0, 0.8333, 0.4183], ["Ga", 1.0, 0.3333, 0.4183], ["N", 0.0, 0.5, 0.4051], ["N", 0.1667, 0.8333, 0.4051], ["N", 0.0, 0.0, 0.4051], ["N", 0.1667, 0.3333, 0.4051], ["N", 0.3333, 0.6667, 0.4051], ["N", 0.3333, 0.1667, 0.4051], ["N", 0.5, 0.5, 0.4051], ["N", 0.6667, 0.8333, 0.4051], ["N", 0.5, 0.0, 0.4051], ["N", 0.6667, 0.3333, 0.4051], ["N", 0.8333, 0.6667, 0.4051], ["N", 0.8333, 0.1667, 0.4051], ["Ga", 0.0, 0.5, 0.3647], ["Ga", 0.1667, 0.8333, 0.3647], ["Ga", 0.0, 0.0, 0.3647], ["Ga", 0.1667, 0.3333, 0.3647], ["Ga", 0.3333, 0.6667, 0.3647], ["Ga", 0.3333, 0.1667, 0.3647], ["Ga", 0.5, 0.5, 0.3647], ["Ga", 0.6667, 0.8333, 0.3647], ["Ga", 0.5, 0.0, 0.3647], ["Ga", 0.6667, 0.3333, 0.3647], ["Ga", 0.8333, 0.6667, 0.3647], ["Ga", 0.8333, 0.1667, 0.3647], ["N", 0.1667, 0.6667, 0.3515], ["N", 0.3333, 1.0, 0.3515], ["N", 0.1667, 0.1667, 0.3515], ["N", 0.3333, 0.5, 0.3515], ["N", 0.5, 0.8333, 0.3515], ["N", 0.5, 0.3333, 0.3515], ["N", 0.6667, 0.6667, 0.3515], ["N", 0.8333, 1.0, 0.3515], ["N", 0.6667, 0.1667, 0.3515], ["N", 0.8333, 0.5, 0.3515], ["N", 0.0, 0.8333, 0.3515], ["N", 1.0, 0.3333, 0.3515], ["H", 0.3333, 1.0, 0.3304], ["H", 0.1667, 0.1667, 0.3304], ["H", 0.3333, 0.5, 0.3304], ["H", 0.5, 0.8333, 0.3304], ["H", 0.6667, 0.6667, 0.3304], ["H", 0.6667, 0.1667, 0.3304], ["H", 0.8333, 0.5, 0.3304], ["H", 0.0, 0.8333, 0.3304], ["H", 1.0, 0.3333, 0.3304], ["Ga", 0.9937, 0.496, 0.0004], ["Ga", 0.1668, 0.8336, 0.0057], ["Ga", 0.0031, 0.0021, 0.9986], ["Ga", 0.1712, 0.3341, 0.9996], ["Ga", 0.3242, 0.6556, 0.997], ["Ga", 0.3342, 0.1692, 0.0009], ["Ga", 0.5003, 0.5001, 0.9991], ["Ga", 0.6642, 0.8312, 0.0057], ["Ga", 0.4979, 0.0037, 0.9977], ["Ga", 0.6689, 0.335, 0.0005], ["Ga", 0.8304, 0.6629, 0.9999], ["Ga", 0.8377, 0.1715, 0.9984], ["N", 0.1636, 0.665, 0.0128], ["N", 0.3332, 0.0014, 0.0139], ["N", 0.1661, 0.1633, 0.0142], ["N", 0.336, 0.5006, 0.0134], ["N", 0.4937, 0.8308, 0.0104], ["N", 0.4985, 0.3336, 0.0136], ["N", 0.6668, 0.6675, 0.0144], ["N", 0.8341, 0.0001, 0.0118], ["N", 0.6671, 0.1634, 0.0126], ["N", 0.8301, 0.5009, 0.0149], ["N", 0.9985, 0.8333, 0.0125], ["N", 0.0049, 0.3342, 0.0135], ["Ga", 0.166, 0.6646, 0.0537], ["Ga", 0.3347, 0.0021, 0.0542], ["Ga", 0.167, 0.1668, 0.0536], ["Ga", 0.3338, 0.4995, 0.0531], ["Ga", 0.4969, 0.8328, 0.053], ["Ga", 0.4998, 0.3339, 0.0534], ["Ga", 0.6662, 0.6648, 0.0543], ["Ga", 0.8352, 0.0021, 0.0534], ["Ga", 0.6671, 0.1665, 0.0528], ["Ga", 0.8325, 0.4998, 0.0541], ["Ga", 0.9982, 0.8334, 0.0537], ["Ga", 0.0013, 0.3334, 0.0533], ["N", 0.0, 0.5, 0.0668], ["N", 0.1667, 0.8333, 0.0668], ["N", 0.0, 0.0, 0.0668], ["N", 0.1667, 0.3333, 0.0668], ["N", 0.3333, 0.6667, 0.0668], ["N", 0.3333, 0.1667, 0.0668], ["N", 0.5, 0.5, 0.0668], ["N", 0.6667, 0.8333, 0.0668], ["N", 0.5, 0.0, 0.0668], ["N", 0.6667, 0.3333, 0.0668], ["N", 0.8333, 0.6667, 0.0668], ["N", 0.8333, 0.1667, 0.0668], ["Ga", 0.0, 0.5, 0.1072], ["Ga", 0.1667, 0.8333, 0.1072], ["Ga", 0.0, 0.0, 0.1072], ["Ga", 0.1667, 0.3333, 0.1072], ["Ga", 0.3333, 0.6667, 0.1072], ["Ga", 0.3333, 0.1667, 0.1072], ["Ga", 0.5, 0.5, 0.1072], ["Ga", 0.6667, 0.8333, 0.1072], ["Ga", 0.5, 0.0, 0.1072], ["Ga", 0.6667, 0.3333, 0.1072], ["Ga", 0.8333, 0.6667, 0.1072], ["Ga", 0.8333, 0.1667, 0.1072], ["N", 0.1667, 0.6667, 0.1204], ["N", 0.3333, 1.0, 0.1204], ["N", 0.1667, 0.1667, 0.1204], ["N", 0.3333, 0.5, 0.1204], ["N", 0.5, 0.8333, 0.1204], ["N", 0.5, 0.3333, 0.1204], ["N", 0.6667, 0.6667, 0.1204], ["N", 0.8333, 1.0, 0.1204], ["N", 0.6667, 0.1667, 0.1204], ["N", 0.8333, 0.5, 0.1204], ["N", 0.0, 0.8333, 0.1204], ["N", 1.0, 0.3333, 0.1204], ["Ga", 0.1667, 0.6667, 0.1608], ["Ga", 0.3333, 1.0, 0.1608], ["Ga", 0.1667, 0.1667, 0.1608], ["Ga", 0.3333, 0.5, 0.1608], ["Ga", 0.5, 0.8333, 0.1608], ["Ga", 0.5, 0.3333, 0.1608], ["Ga", 0.6667, 0.6667, 0.1608], ["Ga", 0.8333, 1.0, 0.1608], ["Ga", 0.6667, 0.1667, 0.1608], ["Ga", 0.8333, 0.5, 0.1608], ["Ga", 0.0, 0.8333, 0.1608], ["Ga", 1.0, 0.3333, 0.1608], ["N", 0.0, 0.5, 0.174], ["N", 0.1667, 0.8333, 0.174], ["N", 0.0, 0.0, 0.174], ["N", 0.1667, 0.3333, 0.174], ["N", 0.3333, 0.6667, 0.174], ["N", 0.3333, 0.1667, 0.174], ["N", 0.5, 0.5, 0.174], ["N", 0.6667, 0.8333, 0.174], ["N", 0.5, 0.0, 0.174], ["N", 0.6667, 0.3333, 0.174], ["N", 0.8333, 0.6667, 0.174], ["N", 0.8333, 0.1667, 0.174], ["Ga", 0.0, 0.5, 0.2144], ["Ga", 0.1667, 0.8333, 0.2144], ["Ga", 0.0, 0.0, 0.2144], ["Ga", 0.1667, 0.3333, 0.2144], ["Ga", 0.3333, 0.6667, 0.2144], ["Ga", 0.3333, 0.1667, 0.2144], ["Ga", 0.5, 0.5, 0.2144], ["Ga", 0.6667, 0.8333, 0.2144], ["Ga", 0.5, 0.0, 0.2144], ["Ga", 0.6667, 0.3333, 0.2144], ["Ga", 0.8333, 0.6667, 0.2144], ["Ga", 0.8333, 0.1667, 0.2144], ["N", 0.1667, 0.6667, 0.2276], ["N", 0.3333, 1.0, 0.2276], ["N", 0.1667, 0.1667, 0.2276], ["N", 0.3333, 0.5, 0.2276], ["N", 0.5, 0.8333, 0.2276], ["N", 0.5, 0.3333, 0.2276], ["N", 0.6667, 0.6667, 0.2276], ["N", 0.8333, 1.0, 0.2276], ["N", 0.6667, 0.1667, 0.2276], ["N", 0.8333, 0.5, 0.2276], ["N", 0.0, 0.8333, 0.2276], ["N", 1.0, 0.3333, 0.2276], ["H", 0.3333, 1.0, 0.2487], ["H", 0.1667, 0.1667, 0.2487], ["H", 0.3333, 0.5, 0.2487], ["H", 0.5, 0.8333, 0.2487], ["H", 0.6667, 0.6667, 0.2487], ["H", 0.6667, 0.1667, 0.2487], ["H", 0.8333, 0.5, 0.2487], ["H", 0.0, 0.8333, 0.2487], ["H", 1.0, 0.3333, 0.2487], ["O", 0.1797, 0.4333, 0.7037], ["O", 0.9852, 0.1305, 0.6602], ["O", 0.7124, 0.379, 0.7802], ["O", 0.6485, 0.1268, 0.7996], ["O", 0.4414, 0.9875, 0.9619], ["Ca", 0.2939, 0.9982, 0.746], ["O", 0.4593, 0.4076, 0.7832], ["O", 0.6532, 0.9984, 0.66], ["O", 0.1931, 0.7928, 0.7722], ["O", 0.4961, 0.1757, 0.9212], ["O", 0.6148, 0.2947, 0.9655], ["Ca", 0.6848, 0.54, 0.7471], ["O", 0.2774, 0.6378, 0.6153], ["O", 0.8833, 0.1226, 0.7965], ["Ca", 0.4959, 0.5985, 0.8965], ["O", 0.7249, 0.0507, 0.8431], ["Si", 0.017, 0.8267, 0.6277], ["Ca", 0.5573, 0.3584, 0.8222], ["Si", 0.6392, 0.3135, 0.9329], ["O", 0.179, 0.1681, 0.9166], ["Ca", 0.0055, 0.6783, 0.6886], ["O", 0.8383, 0.4922, 0.6591], ["O", 0.6933, 0.2812, 0.8676], ["O", 0.5345, 0.5306, 0.9628], ["O", 0.8728, 0.3202, 0.8273], ["O", 0.4646, 0.1674, 0.7746], ["O", 0.3205, 0.3271, 0.6618], ["O", 0.9901, 0.5297, 0.6135], ["Ca", 0.5254, 0.8861, 0.8238], ["Si", 0.5542, 0.9256, 0.6335], ["O", 0.2117, 0.8036, 0.8789], ["O", 0.8617, 0.7093, 0.6169], ["Si", 0.6325, 0.2156, 0.7744], ["Si", 0.2814, 0.3206, 0.8415], ["O", 0.9267, 0.3448, 0.7277], ["O", 0.1434, 0.677, 0.9294], ["Si", 0.0861, 0.1447, 0.8871], ["O", 0.2453, 0.1669, 0.7582], ["O", 0.1524, 0.6482, 0.6613], ["Ca", 0.3357, 0.5368, 0.7889], ["O", 0.0308, 0.0212, 0.9607], ["O", 0.9844, 0.7625, 0.9059], ["O", 0.5294, 0.8538, 0.7069], ["Si", 0.1936, 0.562, 0.9323], ["Si", 0.6766, 0.5964, 0.9441], ["O", 0.8168, 0.6663, 0.9631], ["O", 0.677, 0.6756, 0.859], ["O", 0.2072, 0.3477, 0.8159], ["O", 0.3067, 0.1364, 0.9611], ["Si", 0.4101, 0.2781, 0.7626], ["Si", 0.0982, 0.4473, 0.7297], ["Si", 0.706, 0.4184, 0.681], ["Ca", 0.7544, 0.1363, 0.8853], ["Ca", 0.2051, 0.6046, 0.8635], ["O", 0.4588, 0.7127, 0.8591], ["Si", 0.4414, 0.3448, 0.6404], ["O", 0.3322, 0.2085, 0.8375], ["O", 0.2944, 0.5764, 0.9076], ["O", 0.5664, 0.3674, 0.6621], ["Ca", 0.1552, 0.0984, 0.6541], ["O", 0.3413, 0.9125, 0.8175], ["O", 0.1097, 0.8324, 0.725], ["Ca", 0.0876, 0.2119, 0.7801], ["O", 0.7048, 0.2847, 0.6955], ["O", 0.6817, 0.7159, 0.9245], ["O", 0.202, 0.3017, 0.9644], ["Ca", 0.2187, 0.4762, 0.6581], ["O", 0.6667, 0.1716, 0.7448], ["O", 0.7241, 0.3344, 0.6155], ["O", 0.6576, 0.4643, 0.9242], ["Ca", 0.3771, 0.4153, 0.7067], ["Si", 0.1412, 0.7916, 0.9085], ["Si", 0.7727, 0.2289, 0.7185], ["O", 0.0322, 0.8489, 0.66], ["O", 0.0676, 0.0047, 0.8733], ["Si", 0.5408, 0.6468, 0.8418], ["O", 0.4844, 0.3296, 0.7329], ["Si", 0.1717, 0.1616, 0.9492], ["O", 0.4718, 0.614, 0.6772], ["O", 0.1102, 0.6034, 0.7302], ["O", 0.9151, 0.4491, 0.9669], ["Si", 0.7936, 0.1544, 0.8171], ["O", 0.1545, 0.4187, 0.7582], ["O", 0.7148, 0.8277, 0.6891], ["O", 0.1206, 0.3054, 0.6192], ["O", 0.2439, 0.9436, 0.9249], ["O", 0.863, 0.1871, 0.9614], ["O", 0.7744, 0.2963, 0.9243], ["Si", 0.6776, 0.9568, 0.6903], ["O", 0.9677, 0.5066, 0.8679], ["Si", 0.9651, 0.2107, 0.6354], ["O", 0.3663, 0.205, 0.6207], ["Si", 0.5516, 0.716, 0.7032], ["O", 0.1563, 0.807, 0.617], ["Ca", 0.901, 0.6952, 0.8602], ["O", 0.0547, 0.4033, 0.9298], ["O", 0.0553, 0.9763, 0.6137], ["Si", 0.3774, 0.0563, 0.9413], ["Si", 0.8275, 0.3998, 0.8521], ["O", 0.204, 0.6318, 0.8115], ["O", 0.2578, 0.5846, 0.9636], ["O", 0.9293, 0.3278, 0.6478], ["O", 0.394, 0.8526, 0.6454], ["Ca", 0.9029, 0.8966, 0.9175], ["Ca", 0.6656, 0.6844, 0.6479], ["O", 0.6071, 0.8211, 0.6192], ["Si", 0.0743, 0.7111, 0.7473], ["O", 0.9351, 0.1131, 0.8982], ["Ca", 0.2301, 0.9802, 0.8494], ["O", 0.7446, 0.5465, 0.7012], ["O", 0.5381, 0.6264, 0.7298], ["Si", 0.2019, 0.7762, 0.8071], ["O", 0.8492, 0.1187, 0.613], ["O", 0.1831, 0.2882, 0.8694], ["O", 0.4343, 0.4702, 0.8471], ["O", 0.542, 0.6916, 0.8103], ["O", 0.7792, 0.0945, 0.7072], ["O", 0.784, 0.4976, 0.8339], ["Ca", 0.9301, 0.5219, 0.7986], ["O", 0.0655, 0.7669, 0.8218], ["Si", 0.8673, 0.4173, 0.6327], ["Si", 0.2399, 0.733, 0.6353], ["Si", 0.907, 0.3339, 0.9454], ["O", 0.508, 0.4856, 0.6205], ["O", 0.5583, 0.0357, 0.612], ["O", 0.9208, 0.6324, 0.7597]]}, "definitions": "The barrier for holes is the channel's valence edge less the insulator's, and that for electrons is the insulator's conduction edge less the channel's. By our own rule, the glass's valence edge passes over one filled level for every 20 anions, which in oxides usually puts it 0.2 to 0.7 eV under the highest, and with nitrogen can put it further. Its conduction edge passes over up to as many empty levels that are spread over fewer than ten atoms.", "run_times": ["r²SCAN and HSE06 on the channel's crystal (4 atoms): 11 s on 16 vCPUs (Intel Xeon).", "melt, quench and vibrations of the glass with PET-MAD, 6 runs (117 atoms): 1,856 to 2,880 s each on 4 vCPUs (AMD EPYC).", "r²SCAN relaxation of the glass in the DFT code, 6 runs (117 atoms): 149 to 402 s each on 16 vCPUs (AMD EPYC).", "levels of the glass in the DFT code, once with HSE06 and twice with dielectric-dependent PBE0, 6 runs (117 atoms): 276 to 575 s each on 16 vCPUs (AMD EPYC).", "melt and quench of the insulator on the channel with PET-MAD, 10 runs (294 atoms): 819 to 5,974 s each on 16 vCPUs (AMD EPYC, Intel Xeon).", "r²SCAN relaxation of the stack in the DFT code, 10 runs (384 atoms): 336 to 819 s each on 16 vCPUs (AMD EPYC, Intel Xeon)."]}